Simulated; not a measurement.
{"material": "amorphous Sb₃₃Ge₁₃Te₅₄", "family": "selector and phase-change alloys", "design": {"base": "Te", "second": "Ge", "second_percent": 13, "third": "Sb", "third_percent": 33, "fourth": null, "fourth_percent": 0}, "nominal_atomic_percent": {"Ge": 13.0, "Sb": 33.0, "Te": 54.0}, "method": "One cell of this glass, which learned potentials quenched from the melt and DFT then relaxed. One cell's values scatter about the glass's. The melts were cooled under a load, which was chosen to bring six trial glasses near their measured densities. So fast a quench leaves more disorder than a real glass has, and the composition may really crystallise or unmix. VASP then calculated the cells in r²SCAN+rVV10 at one k-point, without spin. A cell counts as relaxed if no force is over 0.15 eV/Å. A learned potential proposes how the ions follow a strain or a field, and directions in which it slides are pinned. That can leave one cell's modulus a fifth too high. The moduli are Voigt's averages, an upper bound. Neighbours are counted within 0.4 Å of the sum of their covalent radii but not across four-membered rings, and their means are over the atoms. The mean bond length averages each kind of bond's median. The formation energy is from the elements' crystals and molecules, whose runs had their own cutoff and k-meshes, with no correction. The electrons' responses are plain r²SCAN's. The spectrum is of independent electrons on a finer mesh, with the empty bands raised by HSE06's shift. Tauc's line is fitted where α is 100,000 to 400,000 per cm. The index is at 1550 nm, from that spectrum alone. The index leaves out the defects' absorption, below the Tauc gap or under 0.25 eV in r²SCAN. A nearly gapless cell's index can be a fifth from the others'.", "check_against_measurements": {"summary": "Against measurements on chalcogenide films and glasses, this method's mean error, and its root-mean-square error in a change, were: density 3% low and 4% (32 cases, and 1 with no value); Young's modulus 14% low and 20% (32 cases); index 7% high and 11% (18 cases); dielectric constant κ 4% high and 24% (8 cases, and 2 with no value); Tauc gap 22% low and 29% (27 cases). Over amorphous materials of all sorts, they were 1% high and 2% for 50 bond lengths, and 1% high and 13% for 53 coordination numbers. Between like materials the Tauc gap did no better than predicting no change. There were too few cases to judge dielectric constant κ. No formation energy or thermal conductivity was compared.", "properties": {"density": {"bar": "met", "least_change_taken_as_resolved": "10%"}, "Young's modulus": {"bar": "missed, with an error in a change of 20%, against a bar of 13% and 44% for predicting no change", "least_change_taken_as_resolved": "22%"}, "refractive index": {"bar": "missed, with an error in a change of 11%, against a bar of 3.5% and 22% for predicting no change", "least_change_taken_as_resolved": "13%"}, "mean bond length": {"bar": "missed, with an error in a change of 2.7% among films, against a bar of 2% and 22% for predicting no change", "least_change_taken_as_resolved": "4%"}, "mean coordination number": {"bar": "missed, with an error in a change of 13% (15% among films), against a bar of 10% and 69% for predicting no change", "least_change_taken_as_resolved": "17%"}}, "failed": {"Tauc gap, between like materials": "an error in a change of 29%, against a bar of 9% and 24% for predicting no change"}}, "atoms_in_the_cell": {"Ge": 13, "Sb": 34, "Te": 55}, "density_g_per_cm3": 5.75, "youngs_modulus_gpa": 19.629, "mean_coordination": 2.725, "mean_bond_length_angstrom": 2.838, "formation_energy_ev_per_atom": 0.035, "refractive_index": 4.934, "tauc_gap_ev": 0.661, "bulk_modulus_gpa": 17.1, "shear_modulus_gpa": 7.499, "hse06_gap_between_levels_at_gamma_ev": 0.68, "failures": ["It gave no response to a field. The electrons didn't reach self-consistency."], "structure_from_the_learned_potential": {"cubic_cell_side_angstrom": 14.968, "positions_angstrom": {"Ge": [[1.442, 9.831, 7.942], [14.697, 12.908, 4.319], [5.843, 13.798, 5.553], [10.771, 7.038, 0.695], [12.891, 8.822, 7.864], [12.14, 8.543, 12.113], [6.226, 11.241, 9.736], [9.576, 14.451, 6.196], [2.932, 5.587, 4.098], [0.859, 2.206, 4.184], [3.899, 13.155, 12.852], [12.793, 0.951, 1.728], [5.143, 9.039, 12.789]], "Sb": [[4.757, 0.192, 9.263], [1.397, 9.098, 3.752], [6.958, 9.676, 2.067], [0.478, 1.961, 8.146], [11.315, 1.527, 6.938], [10.087, 13.942, 3.222], [13.088, 3.24, 0.315], [5.2, 10.244, 5.484], [1.646, 4.754, 0.351], [4.93, 7.582, 8.609], [5.761, 2.731, 10.398], [11.077, 9.694, 3.75], [2.782, 5.155, 8.257], [14.683, 9.088, 11.378], [1.607, 11.715, 11.97], [9.896, 4.063, 11.559], [11.512, 4.811, 3.8], [14.756, 8.223, 0.299], [6.492, 5.657, 7.104], [5.752, 13.916, 1.469], [7.691, 4.414, 13.408], [5.83, 2.373, 3.766], [4.689, 12.346, 7.467], [9.29, 14.842, 10.639], [0.749, 13.578, 9.808], [13.404, 1.759, 11.384], [9.605, 7.206, 6.685], [10.628, 10.258, 10.584], [7.957, 12.05, 13.52], [1.418, 12.379, 0.786], [3.689, 6.249, 12.057], [1.858, 12.862, 7.217], [7.392, 4.829, 3.043], [11.31, 4.546, 8.691]], "Te": [[8.917, 4.083, 5.265], [12.388, 6.09, 6.53], [11.079, 1.899, 13.031], [2.026, 9.822, 14.525], [6.708, 1.758, 12.901], [14.349, 11.018, 2.325], [3.814, 10.132, 10.44], [0.672, 4.293, 6.558], [12.817, 7.492, 3.411], [2.514, 3.902, 10.755], [0.194, 0.053, 2.463], [14.442, 10.1, 6.098], [11.728, 6.109, 13.117], [3.064, 11.348, 3.672], [9.162, 10.928, 0.861], [7.444, 12.035, 4.554], [11.146, 1.629, 3.678], [13.249, 11.059, 9.671], [7.221, 0.967, 6.185], [4.756, 3.422, 7.183], [14.813, 13.333, 13.581], [12.017, 12.784, 4.935], [3.683, 14.963, 14.8], [10.133, 4.429, 1.232], [10.563, 9.895, 6.575], [7.116, 9.122, 7.758], [8.434, 2.479, 9.345], [13.708, 4.32, 10.186], [10.688, 12.492, 12.347], [12.587, 9.823, 14.345], [3.12, 3.251, 2.635], [2.59, 0.668, 6.645], [4.122, 14.588, 3.703], [7.349, 1.292, 1.674], [13.889, 0.578, 6.235], [8.883, 7.891, 3.295], [11.91, 0.135, 9.463], [0.482, 6.519, 13.115], [5.094, 11.216, 14.427], [14.363, 4.222, 2.805], [3.012, 8.282, 6.393], [2.571, 0.407, 11.004], [8.892, 13.082, 8.422], [11.555, 13.892, 0.708], [6.365, 7.514, 0.294], [0.569, 2.36, 14.1], [6.098, 13.611, 11.286], [9.919, 6.92, 9.523], [6.417, 5.926, 11.16], [7.617, 9.817, 11.764], [3.02, 7.318, 2.016], [5.523, 6.51, 4.555], [0.438, 7.565, 9.129], [8.817, 7.394, 13.867], [4.181, 4.459, 14.143]]}}, "structure_relaxed_by_dft": {"cubic_cell_side_angstrom": 15.176, "positions_angstrom": {"Ge": [[1.484, 9.961, 8.239], [14.808, 13.102, 4.329], [5.901, 14.085, 5.627], [10.891, 7.089, 0.748], [13.099, 9.029, 7.949], [12.334, 8.651, 12.261], [6.366, 11.419, 9.925], [9.681, 14.693, 6.09], [3.087, 5.636, 4.336], [0.904, 2.225, 4.13], [4.037, 13.179, 13.155], [13.013, 0.907, 1.696], [5.261, 9.195, 12.927]], "Sb": [[4.844, 0.194, 9.496], [1.177, 9.234, 3.861], [7.158, 9.751, 2.241], [0.449, 1.86, 8.25], [11.48, 1.559, 6.796], [10.207, 14.044, 3.019], [13.386, 3.238, 0.352], [5.235, 10.488, 5.546], [1.768, 4.854, 0.558], [5.087, 7.641, 8.65], [5.853, 2.777, 10.553], [11.268, 9.713, 3.794], [2.749, 5.28, 8.324], [14.952, 9.012, 11.595], [1.778, 11.91, 12.105], [9.998, 4.308, 11.729], [11.684, 4.846, 3.891], [14.926, 8.176, 0.248], [6.538, 5.623, 7.155], [5.762, 14.009, 1.559], [7.747, 4.553, 13.58], [6.147, 2.324, 3.709], [4.821, 12.586, 7.615], [9.336, 0.157, 10.604], [0.868, 13.822, 10.05], [13.387, 1.768, 11.554], [9.716, 7.378, 6.776], [10.834, 10.404, 10.718], [8.139, 12.227, 13.805], [1.412, 12.331, 0.761], [3.73, 6.43, 12.28], [1.941, 13.123, 7.435], [7.668, 4.788, 2.991], [11.514, 4.559, 8.669]], "Te": [[9.146, 4.276, 5.325], [12.575, 6.177, 6.554], [11.071, 2.062, 13.163], [2.018, 9.782, 14.762], [6.786, 1.836, 13.027], [14.508, 11.125, 2.367], [3.981, 10.272, 10.622], [0.646, 4.205, 6.703], [13.035, 7.518, 3.431], [2.495, 4.209, 10.898], [0.196, 0.022, 2.442], [14.752, 10.432, 6.312], [11.744, 6.257, 13.327], [2.996, 11.408, 3.83], [9.348, 11.006, 0.922], [7.498, 12.359, 4.589], [11.294, 1.562, 3.632], [13.397, 11.176, 9.795], [7.308, 1.125, 6.157], [4.686, 3.473, 7.301], [15.05, 13.357, 13.795], [12.111, 12.971, 4.877], [3.785, 15.083, 14.98], [10.267, 4.457, 1.274], [10.752, 10.076, 6.593], [7.277, 9.192, 7.851], [8.493, 2.681, 9.408], [13.756, 4.309, 10.358], [10.736, 12.621, 12.468], [12.806, 9.865, 14.532], [3.151, 3.333, 2.628], [2.615, 0.677, 6.816], [4.149, 14.769, 3.728], [7.55, 1.1, 1.648], [14.045, 0.467, 6.334], [9.046, 7.952, 3.44], [11.957, 0.266, 9.508], [0.362, 6.57, 13.177], [5.139, 11.286, 14.673], [14.584, 4.208, 2.814], [3.169, 8.55, 6.62], [2.599, 0.609, 11.092], [8.83, 13.559, 8.391], [11.767, 14.07, 0.604], [6.404, 7.703, 0.453], [0.653, 2.486, 14.352], [6.116, 13.727, 11.508], [10.124, 6.902, 9.574], [6.475, 6.092, 11.411], [7.745, 10.045, 12.042], [3.021, 7.428, 2.296], [5.687, 6.505, 4.6], [0.347, 7.64, 9.216], [8.883, 7.472, 14.19], [4.243, 4.621, 14.354]]}}, "run_times": ["melt and quench on a learned NEP in LAMMPS, and an anneal on PET-MAD-S 1.6, 6 runs (98 to 102 atoms): 1,151 to 1,814 s each on 4 vCPUs (AMD EPYC).", "r²SCAN+rVV10 relaxation in VASP, 6 runs (98 to 102 atoms): 567 to 1,779 s each on 16 vCPUs (AMD EPYC).", "r²SCAN response to a field in VASP (98 atoms): 1,679 s on 16 vCPUs (Intel Xeon).", "r²SCAN+rVV10 force constants in VASP (98 atoms): 717 s on 16 vCPUs (AMD EPYC).", "r²SCAN+rVV10 elastic constants in VASP, 6 runs (98 to 102 atoms): 760 to 1,480 s each on 16 vCPUs (AMD EPYC, Intel Xeon).", "HSE06 levels in VASP, 4 runs (98 to 102 atoms): 159 to 310 s each on 16 vCPUs (AMD EPYC).", "r²SCAN optical spectrum in VASP, 4 runs (98 to 102 atoms): 384 to 1,042 s each on 16 vCPUs (AMD EPYC, Intel Xeon).", "r²SCAN response to a field in VASP, with no result, 3 runs: 77 to 12,825 s each on 16 vCPUs (AMD EPYC)."]}